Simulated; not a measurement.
{"formula": "Pt6InSb", "space_group": "P4/mmm", "property": "optical response and colour of a metal", "method": {"name": "r²SCAN", "program": "dft", "known_error": "In our tests on 21 metals, its reflectance near 633 nm missed the measured one by 4 percentage points in the median, but by 19 to 28 in copper, TiN and AuAl₂, and in an earlier test by 38 in VN."}, "notes": ["The spectrum is that of independent particles, without local fields or spin–orbit coupling. The free electrons' damping isn't calculated, but taken as 0.1 eV. The transitions between bands are smeared by 0.1 eV, and their lifetimes, which would smooth peaks and dips, are left out.", "A reflectance is a flat surface's at normal incidence, and the colour is that of its mirror reflection in daylight. They and ε are means over polarisations. The film is free-standing and has that mean ε, and the sunlight is AM1.5G. The sphere is far smaller than the wavelength, and a value for a range is a mean over photon energy.", "The lowest plasmon is taken as the first energy at which ε₁ rises through zero with an ε₂ under 2, or under 5 if that zero is sharp. The strongest peak of energy loss can lie far higher. Over 8 eV ε₁ often grazes zero, so the plasmon can be many eV wide, and another zero could have counted. Its energy hasn't been tested against measurement."], "structure": {"cell": {"a": 4.028, "c": 8.067}, "sites": [["Pt", "1a", 0, 0, 0], ["Pt", "1b", 0, 0, 0.5], ["Pt", "4i", 0, 0.5, 0.2502], ["In", "1c", 0.5, 0.5, 0], ["Sb", "1d", 0.5, 0.5, 0.5]], "relaxed_in": "r²SCAN", "starting_structure": "a calculated one from the Alexandria database"}, "values": {"unscreened_plasma_energy_of_free_electrons_eV": 2.36, "least_unscreened_plasma_energy_over_polarisations_eV": 2.3, "polarisation_of_plasmon_and_onset": "none, as they are those of the mean ε", "lowest_plasmon_eV": 22.35, "interband_onset_eV": null, "reflectance_percent": {"450 nm": 60, "550 nm": 64, "633 nm": 60, "650 nm": 60}, "permittivity_at_633_nm": {"ε1": 12, "ε2": 38}, "interband_ε2": {"0.5 eV": 15, "0.75 eV": 22, "1 eV": 22, "1.25 eV": 24, "1.5 eV": 35, "2 eV": 38, "3 eV": 20, "5 eV": 7.4}, "colour_CIELAB": {"L*": 83, "a*": -3, "b*": 2, "C*": 3}, "sunlight_absorbed_by_an_opaque_piece_percent": 41, "daylight_through_a_10_nm_film_percent": 11, "width_of_hyperbolic_range_eV": 0.0, "absorption_of_a_small_sphere_in_water_um2_per_um3": {"400 to 700 nm": 9.1, "700 to 1350 nm": 2.0}, "mean_interband_ε2_from_800_to_2500_nm": 24}, "ground_state": {"method": "r²SCAN", "program": "dft", "energy_above_hull_meV_per_atom": 34, "magnetic_order": "none"}, "notes_on_the_results": {"notes": ["The free electrons' plasma energy is 2.36 eV (2.4 across c and 2.3 along c). The mean ε₁ first rises through zero at 0.32 eV, but with an ε₂ of 22 that is too damped to count as a plasmon. The lowest zero that is sharp, or has little loss, is the plasmon at 22.35 eV.", "Up to 8 eV, the mean ε₂ of the transitions between bands has local peaks of 45 at 1.7 eV and 8.5 at 6.2 eV. It is already over 1 at 0.3 eV, the lowest energy that is looked at, so no onset is given. A clear window, in which it stays under 1 just above the plasmon, is looked for only where the plasmon lies under 5 eV.", "At 633 nm, depending on the polarisation, it reflects 62% across c and 56% along c, a contrast of 6 points.", "The absorption of a small sphere of it in water has no strong, clear peak between 0.5 and 5 eV, but rises to 62 μm² per μm³ by 5 eV. The sphere's plasmon needs ε₁ near −3.5 and a small ε₂.", "From 6.53 eV to 6.82 eV, ε₁ is negative for one polarisation and positive for another, and that is the widest of several such stretches. But to count as hyperbolic it has to be larger in size than ε₂ in both, and no such range is 0.05 eV wide. Within that stretch it comes nearest at 6.68 eV, where ε is 0.23 + 7.4i across c and −0.66 + 7.3i along c."]}, "run_times": {"this_property": ["r²SCAN single point with independent-particle optics (8 atoms, 486 k-points, 140 bands, k·p interpolation between the k-points): 2.1 min on 4 vCPUs (AMD EPYC)."]}}